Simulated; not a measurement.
{"formula": "MgPd2Al9", "space_group": "I4_1/amd", "property": "relaxed structure and formation energy", "method": {"name": "r²SCAN", "program": "dft", "known_error": "On alloys and other crystals with few anions or none in our tests, it missed measured formation enthalpies by 0.05 eV per atom and volumes by 1.5% on average. Its competing phases and elements may have used any of our builds. Put on one zero, their energies agreed within 0.13 meV per atom in nine of ten, but about one magnetic run in fifty ended in another state."}, "notes": ["The hull is built from a list of measured and predicted phases of these elements, in the same method. Most of those were relaxed by a learned potential and then loosely by DFT, which in a few left the potential's cell as it was.", "In our tests the cohesive energies of 22 transition metals missed by 0.4 eV per atom on average, and a compound carries its elements' errors in proportion.", "The states at the Fermi level are averaged over about 0.1 eV.", "A label such as Al1 counts that element's sites, in the structure's order.", "The formation energy is relative to hcp Mg, fcc Pd (ferromagnetic in r²SCAN, unlike the real metal; the moments lower that metal by about 10 meV per Pd atom) and fcc Al.", "Our list of phases has no other structure of this formula, so none was compared."], "structure": {"origin_choice": 2, "cell": {"a": 10.973, "c": 6.687}, "sites": [["Mg", "4a", 0, 0.75, 0.125], ["Pd", "8d", 0, 0, 0.5], ["Al", "4b", 0, 0.25, 0.375], ["Al", "32i", 0.1211, 0.0568, 0.1751]], "relaxed_in": "r²SCAN", "before_relaxation": {"source": "a guess, made by putting other elements into a known structure and scaling its cell", "space_group": "I4_1/amd", "origin_choice": 2, "cell": {"a": 10.574, "c": 7.248}, "sites": [["Mg", "4a", 0, 0.75, 0.125], ["Pd", "8d", 0, 0, 0.5], ["Al", "4b", 0, 0.25, 0.375], ["Al", "32i", 0.1229, 0.0466, 0.1847]]}}, "values": {"formation_energy_eV_per_atom": -0.269, "energy_above_hull_meV_per_atom": 85, "cohesive_energy_eV_per_atom": 3.79, "band_gap_eV": 0.0, "states_at_fermi_level_per_eV_per_atom": 0.25, "unenhanced_sommerfeld_coefficient_mJ_per_K2_per_mol_of_atoms": 0.6, "density_g_per_cm3": 3.96, "volume_Å3_per_atom": 16.78, "magnetic_order": "none", "dimensions_of_bonding": 3, "is_polar": false, "nearest_neighbours_Å": {"Pd–Al": 2.6, "Al–Al": 2.65, "Mg–Al": 3.21}, "neighbours": {"Mg": "10 Al (8 at 3.21 and 2 at 3.34 Å)", "Pd": "10 Al (4 at 2.60, 4 at 2.62 and 2 at 2.87 Å)", "Al1": "8 Al at 2.84 Å, 4 Pd at 2.87 Å and 2 Mg at 3.34 Å", "Al2": "2 Pd at 2.60 and 2.62 Å, 8 Al at 2.65 to 3.00 Å and 1 Mg at 3.21 Å"}, "shortest_distances_of_other_pairs_Å": {"Mg–Pd": 3.72}, "lowest_mixture_of_other_formulas": [{"formula": "Pd8Al21", "space_group": "I4_1/a", "share_of_atoms": 0.453, "formation_energy_eV_per_atom": -0.556, "structure_is_from": "the Materials Project"}, {"formula": "Al", "share_of_atoms": 0.297}, {"formula": "Mg2PdAl3", "space_group": "P6_3/mmc", "share_of_atoms": 0.25, "formation_energy_eV_per_atom": -0.408, "structure_is_from": "Alexandria"}], "energy_above_that_mixture_meV_per_atom": 85}, "notes_on_the_results": {"notes": ["DFT reaches this structure both by itself and after a learned potential has taken the relaxation's first steps. No distortion of lower symmetry was looked for, except any that an order of spins or orbitals brings, so the crystal may be unstable against one.", "No moments survive from a start with parallel spins."]}, "run_times": {"relaxation_and_ground_state": ["The learned potential PET-MAD, first guess at the structure, which DFT may not use (24 atoms): 13 s on 4 vCPUs (AMD EPYC).", "r²SCAN single point, 3 runs (24 atoms): from 11 s (96 k-points, light settings) to 22 s (32 k-points, spin-polarised) on 4 vCPUs (AMD EPYC), summing to 51 s.", "r²SCAN single point (24 atoms, 96 k-points, spin-polarised, light settings): 9 s on 16 vCPUs (AMD EPYC).", "r²SCAN relaxation, 4 runs (24 atoms): from 7 s (45 k-points, 3 steps) to 13 s (45 k-points, 7 steps) on 16 vCPUs (AMD EPYC), summing to 43 s.", "r²SCAN single point with band energies (24 atoms, 108 k-points, bands at 72 k-points): 12 s on 16 vCPUs (AMD EPYC).", "Together these used 21 vCPU-minutes."]}}